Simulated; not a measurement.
{"formula": "Sr4Cu3Ga", "space_group": "Pmm2", "property": "plasma frequency and Fermi velocity", "method": {"name": "r²SCAN", "program": "The DFT code and BoltzTraP2 26.3.1", "known_error": "In our tests on 28 metals, its plasma frequencies missed the measured ones by 13% in the median and were mostly too high, most of all in the magnets Fe and FeSn, at 1.7 and 2.6 times the measured."}, "notes": ["BoltzTraP2 interpolated the bands from 1045 irreducible k-points. The sums over the Fermi surface are at 300 K, without spin–orbit coupling. The plasma frequency is Drude's, unscreened. All electrons are taken to have one mean free path λ, which isn't calculated. Correlations that make electrons heavier are left out."], "values": {"plasma_frequency_eV": 3.45, "rms_fermi_velocity_1e5_m_per_s": 4.2, "resistivity_times_mean_free_path_1e-16_ohm_m2": 19.3, "lowest_plasma_frequency_eV": 1.96, "highest_plasma_frequency_eV": 4.24, "resistivity_times_mean_free_path_along_best_axis_1e-16_ohm_m2": 13.3, "resistivity_times_mean_free_path_along_worst_axis_1e-16_ohm_m2": 53.3}, "structure": {"cell": {"a": 4.473, "b": 4.574, "c": 11.337}, "sites": [["Sr", "1a", 0, 0, 0], ["Sr", "1b", 0, 0.5, 0.498], ["Sr", "1c", 0.5, 0, 0.7117], ["Sr", "1d", 0.5, 0.5, 0.2187], ["Cu", "1a", 0, 0, 0.3106], ["Cu", "1b", 0, 0.5, 0.8115], ["Cu", "1c", 0.5, 0, 0.4076], ["Ga", "1d", 0.5, 0.5, 0.9088]], "relaxed_in": "r²SCAN", "starting_structure": "a calculated one from the Alexandria database"}, "ground_state": {"method": "r²SCAN", "program": "dft", "energy_above_hull_meV_per_atom": 55, "magnetic_order": "none"}, "notes_on_the_results": {"notes": ["The plasma frequency is 4.24 eV along a, 3.73 along b and 1.96 along c, with a root mean square of 3.45. On their own k-mesh, these sums have 0.75 states per eV and atom at the Fermi level.", "The resistivity times λ is 13.3 × 10⁻¹⁶ Ω m² along a, 16.3 along b and 53.3 along c, with a harmonic mean of 19.3."]}, "run_times": {"this_property": ["r²SCAN single point with band energies (8 atoms, 196 k-points, bands at 72 k-points): 43 s on 4 vCPUs (AMD EPYC).", "r²SCAN single point with band energies, 6 runs (8 atoms, 196 k-points): from 13 s (bands at 168 k-points) to 34 s (bands at 1,045 k-points) on 16 vCPUs (AMD EPYC), summing to 2.1 min.", "BoltzTraP2, band interpolation and Boltzmann transport, 4 runs (8 atoms, 7 bands): from 4 s (72 irreducible k-points) to 9 s (1,045 irreducible k-points) on 4 vCPUs (AMD EPYC), summing to 23 s.", "Together these used 39 vCPU-minutes."]}}